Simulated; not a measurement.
{"material": "amorphous WO₃", "defect": "electrons trapped by the film itself, singly and as a closed-shell pair", "method": "These results are calculated by density functional theory, in the hybrid HSE06 unless a key names another functional. The film is modelled by 6 periodic cells, with no surface, which were chosen from 7 for a low energy and a wide gap. First the learned potential PET-MAD-S 1.6 quenched them from the melt at about 70 K/ps, with springs to keep hot anions from pairing. r²SCAN then aged each by keeping whichever of over 100 local disturbances lowered it, and r²SCAN+rVV10 relaxed it to zero stress. Plain r²SCAN then relaxed its atoms once more. Each site is one cell, with the deepest trap that was found in it at each charge. A pair can lie elsewhere than a single carrier, or switch several bonds, so U needn't be one trap's. Our plane-wave PAW DFT code relaxed each charge at fixed volume and spin, first in r²SCAN (500 eV) from distorted starts and from the neighbouring charges' structures, and then in HSE06 (450 eV) from the best of those, at Γ. Spin–orbit coupling and zero-point motion are left out. Charged cells have Kumagai and Oba's correction, and vertical levels that of Gake et al., both in our own code, with the film's dielectric constants from perturbation theory in r²SCAN, at Γ in one to three of its cells.", "known_error": "In our tests, mostly on vacancies, H and main-group guests in oxides and nitrides, a site's thermodynamic level in HSE06 moved by 0.05 eV in VASP at the same structures (root mean square), by 0.2 in a cell four times as large, and by 0.2 with 60% more starts, which moved a mean of six sites by 0.1. Most hardly moved, and a few by 1 eV or more. Those starts moved HSE06's vertical levels by 0.4 eV, and formation energies in both HSE06 and r²SCAN by 0.2, apart from two sites in Si₃N₄. Where we compared them, HSE06's gaps of such cells lay from about 1.5 eV under measured ones (SiO₂ and AlN) to about 1 over (Nb₂O₅), so whether a level near an edge is in a real film's gap isn't settled.", "check_against_measurements": "In HSE06, eleven vertical levels in amorphous oxides were 0.9 eV from measured absorption, photoemission and detrapping energies (root mean square), which misses our bar of 0.6, though an absorption also has the attraction that these leave out. The error in a change was 1.2 eV, against 2.1 for predicting none. HSE06's thermodynamic levels in two silicate glasses failed against redox potentials in melts: under 80% of pairs were in order, and changes were worse than predicting none. A melt compensates each charge and these cells don't, and the errors follow the defect's charge, by about 1 eV for each unit.", "definitions": "A level is the Fermi level at which two relaxed charges are equal in energy, whatever barrier lies between them. A vertical level keeps the atoms of its first charge, and has no attraction between electron and hole. Each method's edges are its own highest filled and lowest empty levels of the same cell with nothing added. They can be tail states, and they and the film's own traps can lie on the miscoordinated atoms that a fast quench leaves. U is the level at which a charge gains an electron less that at which it loses one. A carrier counts as spread if under about half of it lies in a sphere of 15 atoms' volume. So small a cell can't hold a shallow, hydrogen-like state. A state with no unpaired electron is spin-restricted. Each method has its own state of each charge, which is the lowest that it found, except that one with a spread carrier has to be 0.7 eV lower to count. Charges that weren't tried can be lower, as the film itself can trap further carriers. A bond is any contact within 0.45 Å of the covalent radii's sum that no third atom bridges at over 80°. An atom's spin or share is that in its Voronoi cell.", "charges_tried": ["0", "−1", "−2"], "site": "1 of 6", "the_host_cells_atoms_by_number_of_bonds_in_r2scan": {"O": {"1": 15, "2": 64, "3": 2}, "W": {"4": 1, "5": 11, "6": 15}}, "structure_before_relaxing_made_from_the_r2scan_host": {"lattice_angstrom": [[7.698, -0.561, 0.898], [-0.561, 14.321, 0.004], [0.907, 0.011, 14.801]], "positions_angstrom": {"O1": [1.35, 9.5, 7.92], "O2": [3.73, 1.76, 2.95], "O3": [6.06, 6.35, 1.94], "O4": [3.58, 9.76, 12.14], "O5": [6.29, 10.19, 11.89], "O6": [10.1, 3.61, 9.81], "O7": [5.3, 1.0, 10.21], "O8": [7.81, 2.11, 10.06], "O9": [10.26, 9.09, 4.66], "O10": [-0.92, -0.09, 4.93], "O11": [8.85, 5.37, 15.01], "O12": [6.98, 7.35, 10.54], "O13": [1.47, 10.93, 5.85], "O14": [10.16, 1.88, 11.82], "O15": [6.04, 0.47, 13.98], "O16": [12.64, 7.96, 5.04], "O17": [3.41, 7.59, 2.33], "O18": [2.94, 11.73, 7.85], "O19": [9.33, 4.67, 7.25], "O20": [7.71, 2.51, 12.82], "O21": [6.68, 5.74, 7.9], "O22": [13.32, 10.51, 4.89], "O23": [8.38, 12.3, 5.19], "O24": [4.68, 11.65, 13.75], "O25": [2.79, 12.42, 12.19], "O26": [9.25, 10.91, 2.98], "O27": [7.54, -0.59, 10.08], "O28": [14.45, 11.84, 2.8], "O29": [15.32, 9.04, 5.65], "O30": [7.5, 1.92, 3.49], "O31": [13.77, 7.51, 7.34], "O32": [2.96, 8.09, 13.92], "O33": [8.05, 4.69, 2.91], "O34": [3.86, 0.63, 12.33], "O35": [0.86, 11.74, 9.44], "O36": [11.8, 11.4, 2.44], "O37": [4.53, 11.26, 10.05], "O38": [1.59, 0.71, 1.72], "O39": [5.66, 7.35, 14.58], "O40": [6.41, 5.96, 4.95], "O41": [5.16, 14.16, 3.34], "O42": [6.26, 4.53, 14.89], "O43": [10.97, 11.66, 4.98], "O44": [2.15, 10.61, 14.28], "O45": [1.21, 7.3, 3.85], "O46": [2.71, 8.28, 6.01], "O47": [2.48, 6.06, 0.59], "O48": [1.61, 8.01, 11.43], "O49": [3.02, 2.79, 6.29], "O50": [3.92, 9.3, 8.51], "O51": [3.57, -0.01, 6.26], "O52": [0.04, 13.15, 12.0], "O53": [5.75, 1.41, 7.74], "O54": [0.39, 8.53, 13.76], "O55": [9.5, 4.7, 12.18], "O56": [-0.97, 11.02, 7.58], "O57": [8.79, 0.45, 14.3], "O58": [4.68, 4.62, 6.33], "O59": [1.46, 1.26, 4.37], "O60": [5.32, 12.97, 8.17], "O61": [3.41, 4.15, 13.48], "O62": [2.15, 3.82, 3.98], "O63": [4.08, 6.82, 7.68], "O64": [5.48, 3.75, 3.25], "O65": [5.77, 1.68, 1.38], "O66": [7.61, 4.64, 10.55], "O67": [0.95, 3.47, 14.45], "O68": [15.32, 14.36, 8.68], "O69": [1.82, 7.13, 9.02], "O70": [3.18, 13.22, 14.75], "O71": [7.22, 6.05, 12.89], "O72": [12.82, 10.08, 7.37], "O73": [0.56, 13.01, 6.88], "O74": [9.86, 2.79, 2.2], "O75": [5.25, 1.82, 5.08], "O76": [3.35, 1.48, 8.54], "O77": [2.06, 13.84, 10.21], "O78": [3.59, 6.15, 4.65], "O79": [10.97, 9.08, 1.63], "O80": [5.22, 13.01, 11.88], "O81": [1.01, 10.56, 11.9], "W82": [2.88, 4.51, 5.45], "W83": [3.47, 1.08, 10.26], "W84": [5.54, 6.21, 6.75], "W85": [8.1, 6.28, 11.2], "W86": [1.76, 9.12, 12.82], "W87": [7.0, 0.78, 9.23], "W88": [1.99, 2.05, 2.68], "W89": [13.01, 11.81, 3.7], "W90": [4.63, 11.38, 8.18], "W91": [3.36, 11.4, 15.31], "W92": [4.3, 1.49, 6.63], "W93": [13.62, 8.93, 6.13], "W94": [6.47, 5.24, 3.3], "W95": [7.61, 1.66, 14.37], "W96": [0.75, 11.34, 7.63], "W97": [2.8, 7.82, 4.11], "W98": [1.26, 12.29, 11.23], "W99": [5.77, 1.7, 3.2], "W100": [4.83, 11.04, 11.89], "W101": [2.71, 8.23, 7.85], "W102": [3.22, 7.78, 0.5], "W103": [7.18, 5.96, 14.72], "W104": [0.7, -0.03, 5.43], "W105": [4.22, 13.72, 13.23], "W106": [9.05, 3.36, 11.13], "W107": [2.44, 4.53, 14.81], "W108": [9.48, 10.79, 4.98]}}, "gap_in_hse06_ev": 3.86, "gap_in_r2scan_ev": 2.8, "levels": [{"charges": "0/−1", "above_valence_edge_in_hse06_ev": 3.5, "below_conduction_edge_in_hse06_ev": 0.35, "above_valence_edge_in_r2scan_ev": 2.67}, {"charges": "−1/−2", "above_valence_edge_in_hse06_ev": 3.84, "below_conduction_edge_in_hse06_ev": 0.02, "above_valence_edge_in_r2scan_ev": 2.93}, {"charges": "0/−2", "above_valence_edge_in_hse06_ev": 3.67, "below_conduction_edge_in_hse06_ev": 0.18, "above_valence_edge_in_r2scan_ev": 2.8}], "vertical_levels": [{"from_charge": "−1", "to_charge": "0", "above_valence_edge_in_hse06_ev": 3.01, "below_conduction_edge_in_hse06_ev": 0.85}, {"from_charge": "−1", "to_charge": "−2", "above_valence_edge_in_hse06_ev": 4.26, "below_conduction_edge_in_hse06_ev": -0.41, "notes_on_hse06": ["Here it lies within the conduction band."]}, {"from_charge": "−2", "to_charge": "−1", "above_valence_edge_in_hse06_ev": 3.49, "below_conduction_edge_in_hse06_ev": 0.37}], "u_by_charge_in_hse06_ev": {"−1": 0.33}, "states_in_hse06": [{"charge": "0", "unpaired_electrons": 0, "lowest_of_the_charges_tried_at_fermi_levels": "below 3.50 eV", "unpaired_electrons_tried_in_either_method": [0], "starts": {"HSE06": 1, "r²SCAN": 2}, "largest_force_ev_per_angstrom": 0.022, "relaxed_positions_of_atoms_that_moved_over_0.15_angstrom": {"O2": [3.74, 1.98, 3.0], "O17": [3.18, 7.59, 2.33], "O45": [1.1, 7.36, 4.05], "O56": [-0.9, 10.86, 7.61]}}, {"charge": "−1", "unpaired_electrons": 1, "carriers": "bound", "lowest_of_the_charges_tried_at_fermi_levels": "above 3.50 eV and below 3.84 eV", "correction_included_in_hse06_ev": 0.02, "atoms_with_most_spin": [{"atom": "W108", "spin": 0.22, "bonds": "O at 1.71, O at 1.86, O at 1.92, O at 1.92, O at 1.94, O at 2.27 Å"}, {"atom": "W97", "spin": 0.2, "bonds": "O at 1.68, O at 1.87, O at 1.90, O at 1.94, O at 1.97, O at 2.29 Å"}, {"atom": "W91", "spin": 0.2, "bonds": "O at 1.76, O at 1.84, O at 1.93, O at 1.94, O at 2.02, O at 2.05 Å"}, {"atom": "W102", "spin": 0.14, "bonds": "O at 1.75, O at 1.82, O at 1.84, O at 1.87, O at 1.89 Å"}], "other_minima": [{"uncorrected_energy_over_this_in_hse06_ev": 0.27, "unpaired_electrons": 1}], "unpaired_electrons_tried_in_either_method": [1], "starts": {"HSE06": 6, "r²SCAN": 8}, "largest_force_ev_per_angstrom": 0.02, "relaxed_positions_of_atoms_that_moved_over_0.15_angstrom": {"O2": [3.74, 1.96, 3.0], "O7": [5.34, 1.14, 10.23], "O13": [1.28, 10.9, 5.84], "O17": [3.09, 7.59, 2.33], "O18": [2.96, 11.58, 7.76], "O39": [5.69, 7.43, 14.75], "O45": [1.08, 7.39, 4.13], "O56": [-0.93, 10.88, 7.64], "O60": [5.3, 12.86, 8.05], "O61": [3.29, 4.04, 13.48]}}, {"charge": "−2", "unpaired_electrons": 0, "carriers": "bound", "lowest_of_the_charges_tried_at_fermi_levels": "above 3.84 eV", "correction_included_in_hse06_ev": 0.09, "trapped_pairs": [{"what": "a pair of electrons", "mainly_on": [{"atom": "W108", "share": 0.14, "bonds": "O at 1.72, O at 1.85, O at 1.90, O at 1.95, O at 1.98, O at 2.28 Å"}, {"atom": "W91", "share": 0.14, "bonds": "O at 1.76, O at 1.85, O at 1.91, O at 1.97, O at 2.03, O at 2.07 Å"}, {"atom": "W97", "share": 0.14, "bonds": "O at 1.68, O at 1.87, O at 1.89, O at 1.98, O at 1.99, O at 2.29 Å"}, {"atom": "W102", "share": 0.13, "bonds": "O at 1.76, O at 1.82, O at 1.86, O at 1.87, O at 1.91 Å"}]}], "unpaired_electrons_tried_in_either_method": [0], "starts": {"HSE06": 1, "r²SCAN": 12}, "largest_force_ev_per_angstrom": 0.026, "relaxed_positions_of_atoms_that_moved_over_0.15_angstrom": {"O2": [3.75, 1.99, 3.03], "O7": [5.36, 1.16, 10.22], "O13": [1.22, 10.89, 5.82], "O17": [3.03, 7.58, 2.32], "O18": [2.96, 11.58, 7.71], "O29": [15.25, 8.96, 5.52], "O39": [5.73, 7.45, 14.8], "O45": [1.06, 7.39, 4.16], "O46": [2.82, 8.23, 6.1], "O47": [2.51, 6.0, 0.41], "O52": [0.13, 13.19, 11.85], "O60": [5.3, 12.86, 8.04], "O61": [3.29, 3.99, 13.48]}}]}